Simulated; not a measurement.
{"material": "amorphous Al₀.₈Ca₀.₂O₁.₄ on 4H-SiC", "family": "amorphous insulators on GaN and silicon carbide", "design": {"channel": "4H-SiC", "host": "Al", "guest": "Ca", "share": 0.2, "nitrogen": 0}, "what": "one cell of amorphous Al₀.₈Ca₀.₂O₁.₄", "formula": "Al40Ca10O70", "method": "Quenched from the melt with the learned potential PET-MAD, which also gave the vibrations, and relaxed with its cell in r²SCAN (our DFT code). The gap with vibrations is from one snapshot, so its difference from the gap at rest is noisy. A gap is at Γ. It passes over one filled level for every 20 anions, and up to as many empty ones that are spread over fewer than ten atoms. Our DFT code is version 0.2.0, and VASP is version 6.6.1, in our patched build r10. PET-MAD gives forces in two ways, as the gradient of its energy and by a quicker direct prediction, which needn't agree with it. This cell was quenched with the gradient, and the glasses in the method's own check against measurements with the direct forces. The optical permittivity is from r²SCAN in VASP.", "check_against_measurements": {"summary": "Barriers for holes were compared with 18 photoemission values from three groups, mostly of simple oxides on GaN. A change of insulator within one group's values was 0.63 eV off, against 1.03 eV for predicting no change, but among the metal oxides alone it was hardly better than predicting no change. Barriers for electrons failed the same check (1.6 eV off, no better than no change), and oxynitrides, the interface's own dipole and the other properties are unchecked.", "properties": {"barrier for holes": {"bar": "missed, with an error in a change of 0.63 eV, where 0.5 was allowed and predicting no change gives 1.03", "least_change_taken_as_resolved": "0.65 eV"}}, "failed": {"barrier for electrons": "an error in a change of 1.63 eV, against a bar of 0.50 and 1.60 for predicting no change"}}, "known_limit": "Against 12 measured cases on GaN and SiC, ten of this method's conduction edges were within about 0.8 eV, as often high as low. MgO's was about 3 eV too low, and that of an oxide of Al and Ti 1.5 eV too high. So a change in the barrier for electrons between insulators was no better than predicting none.", "caveats": ["By our own rule, a cell is partly crystallised if its cations' strongest Bragg peak is over half a perfect crystal's. Glassy ones have 0.15 to 0.4 of it, and some lie between.", "The hybrid's gaps of these glasses can miss those of real films by about 2 eV either way. Silica's is 9.9 eV against a measured 8.9 (Afanas'ev and Stesmans, 2000), and MgO's barriers on GaN are 2.3 eV for holes and 0.1 for electrons, against a measured 1.2 and 2.8 (Supardan and colleagues, 2019)."], "quench_ps": 13.8, "partly_crystallised": false, "density_g_cm3": 2.832, "optical_permittivity_zz": 2.689, "gap_ev": {"r2scan": 4.183, "hse06": 5.243, "dielectric_dependent_pbe0": 7.164, "dielectric_dependent_pbe0_with_vibrations": 7.182}, "cations": {"Al": {"anions_around": 4.325, "median_bond_angstrom": 1.784}, "Ca": {"anions_around": 5.8, "median_bond_angstrom": 2.421}}, "largest_force_left_ev_angstrom": 0.039, "structure_from_learned_potential": {"lattice_angstrom": [[11.527, 0.0, 0.0], [0.0, 11.527, 0.0], [0.0, 0.0, 11.527]], "sites_fractional": [["Ca", 0.8477, 0.0897, 0.7221], ["Al", 0.0693, 0.4829, 0.0631], ["Al", 0.5963, 0.8879, 0.7711], ["Al", 0.0756, 0.0755, 0.8491], ["Ca", 0.6037, 0.7554, 0.0486], ["O", 0.7521, 0.8955, 0.7517], ["O", 0.5683, 0.7668, 0.8518], ["O", 0.1769, 0.0456, 0.6008], ["O", 0.7029, 0.3683, 0.0051], ["Al", 0.2703, 0.9159, 0.2663], ["O", 0.2225, 0.4901, 0.0129], ["Al", 0.4143, 0.2721, 0.078], ["O", 0.0987, 0.6241, 0.8528], ["O", 0.0045, 0.8991, 0.5405], ["Al", 0.6461, 0.3412, 0.4656], ["Al", 0.6266, 0.5454, 0.2929], ["O", 0.828, 0.0489, 0.1671], ["Al", 0.9896, 0.3482, 0.7874], ["O", 0.4631, 0.419, 0.1076], ["Al", 0.7972, 0.9028, 0.1961], ["O", 0.2191, 0.0367, 0.8707], ["O", 0.0458, 0.4033, 0.9292], ["O", 0.1776, 0.9, 0.3814], ["O", 0.193, 0.8016, 0.7104], ["O", 0.2328, 0.2794, 0.5606], ["O", 0.8746, 0.6818, 0.9275], ["Al", 0.2269, 0.7046, 0.8231], ["O", 0.9508, 0.629, 0.3465], ["Al", 0.282, 0.4691, 0.1556], ["O", 0.916, 0.5088, 0.0985], ["O", 0.7254, 0.6441, 0.7116], ["O", 0.3032, 0.0597, 0.2353], ["Al", 0.7722, 0.4969, 0.6777], ["O", 0.6884, 0.6205, 0.4043], ["O", 0.1923, 0.8553, 0.1512], ["O", 0.6126, 0.2263, 0.7756], ["O", 0.9666, 0.0824, 0.9595], ["O", 0.2952, 0.505, 0.5764], ["Al", 0.5834, 0.3508, 0.6859], ["Al", 0.5991, 0.4712, 0.0582], ["O", 0.552, 0.2505, 0.5452], ["Ca", 0.8829, 0.1609, 0.3208], ["Ca", 0.1781, 0.2761, 0.3241], ["Al", 0.4842, 0.1518, 0.8152], ["Al", 0.2929, 0.5427, 0.431], ["Ca", 0.3167, 0.9805, 0.0195], ["Al", 0.1101, 0.9935, 0.4761], ["Al", 0.8323, 0.6349, 0.4461], ["Al", 0.8127, 0.397, 0.111], ["O", 0.4079, 0.8411, 0.2547], ["O", 0.5307, 0.8863, 0.6334], ["O", 0.2989, 0.567, 0.8077], ["O", 0.4126, 0.1318, 0.6788], ["Al", 0.8024, 0.7711, 0.6806], ["O", 0.3817, 0.2396, 0.3992], ["O", 0.7827, 0.2828, 0.4458], ["Al", 0.1079, 0.1889, 0.5941], ["Al", 0.5998, 0.6203, 0.813], ["O", 0.1412, 0.4996, 0.4406], ["O", 0.5939, 0.5812, 0.9605], ["O", 0.5035, 0.597, 0.6938], ["O", 0.4297, 0.364, 0.6895], ["Al", 0.6264, 0.0252, 0.9931], ["Al", 0.9538, 0.6215, 0.8133], ["O", 0.4923, 0.2228, 0.2046], ["Al", 0.718, 0.2927, 0.8728], ["Al", 0.5364, 0.9309, 0.2377], ["O", 0.3359, 0.4552, 0.3124], ["O", 0.0596, 0.1339, 0.4365], ["O", 0.8068, 0.7717, 0.5259], ["O", 0.0003, 0.9596, 0.7763], ["Ca", 0.5482, 0.7059, 0.5383], ["O", 0.8857, 0.7913, 0.1345], ["Ca", 0.5916, 0.0493, 0.5367], ["O", 0.568, 0.4124, 0.3544], ["Al", 0.9025, 0.3718, 0.4827], ["Al", 0.3833, 0.51, 0.6981], ["O", 0.1247, 0.4604, 0.2077], ["Ca", 0.0318, 0.7979, 0.2724], ["Ca", 0.8872, 0.8846, 0.9299], ["O", 0.6701, 0.435, 0.789], ["O", 0.7233, 0.1452, 0.9628], ["Al", 0.4074, 0.6872, 0.2647], ["O", 0.3847, 0.6616, 0.4137], ["Al", 0.0357, 0.5023, 0.3258], ["Al", 0.8562, 0.1397, 0.0486], ["O", 0.2872, 0.3058, 0.1572], ["Al", 0.8602, 0.912, 0.48], ["O", 0.661, 0.8513, 0.2388], ["Al", 0.3903, 0.2502, 0.5764], ["O", 0.884, 0.912, 0.3327], ["O", 0.8616, 0.5122, 0.536], ["O", 0.8517, 0.2734, 0.8033], ["O", 0.535, 0.6318, 0.2106], ["Al", 0.212, 0.7208, 0.0775], ["O", 0.0732, 0.6543, 0.087], ["O", 0.5205, 0.0279, 0.3546], ["Al", 0.0518, 0.8531, 0.6823], ["O", 0.9073, 0.4889, 0.7565], ["O", 0.2746, 0.7729, 0.9493], ["O", 0.4308, 0.197, 0.9504], ["O", 0.515, 0.9868, 0.0953], ["Al", 0.1578, 0.4176, 0.5835], ["O", 0.5441, 0.0109, 0.8546], ["O", 0.2968, 0.6332, 0.1741], ["Al", 0.4216, 0.1271, 0.3005], ["O", 0.7207, 0.9095, 0.0146], ["O", 0.9483, 0.7403, 0.7131], ["Al", 0.9206, 0.6609, 0.0687], ["O", 0.968, 0.3695, 0.3464], ["O", 0.7882, 0.0305, 0.5369], ["O", 0.1335, 0.4164, 0.734], ["Al", 0.4437, 0.348, 0.2894], ["O", 0.6626, 0.4351, 0.582], ["Ca", 0.3117, 0.9651, 0.7086], ["Al", 0.1739, 0.4847, 0.8653], ["O", 0.7034, 0.4839, 0.179], ["O", 0.0514, 0.1911, 0.7443], ["O", 0.0169, 0.3272, 0.5742], ["O", 0.8797, 0.2655, 0.134]]}, "structure_after_r2scan": {"lattice_angstrom": [[11.489, 0.082, 0.069], [0.082, 11.521, -0.12], [0.069, -0.12, 11.519]], "sites_fractional": [["Ca", 0.8436, 0.088, 0.7265], ["Al", 0.0707, 0.4839, 0.064], ["Al", 0.5944, 0.8871, 0.7731], ["Al", 0.0761, 0.0745, 0.8479], ["Ca", 0.6102, 0.7561, 0.0486], ["O", 0.7501, 0.8935, 0.753], ["O", 0.5652, 0.7675, 0.8533], ["O", 0.1798, 0.0431, 0.598], ["O", 0.7014, 0.3701, 0.004], ["Al", 0.2668, 0.9206, 0.2667], ["O", 0.2242, 0.4936, 0.0128], ["Al", 0.4139, 0.2738, 0.0767], ["O", 0.0981, 0.6237, 0.8532], ["O", 0.0034, 0.8974, 0.5425], ["Al", 0.6495, 0.3405, 0.4627], ["Al", 0.6263, 0.5485, 0.2943], ["O", 0.8278, 0.0487, 0.165], ["Al", 0.9927, 0.3464, 0.7874], ["O", 0.4621, 0.4208, 0.1123], ["Al", 0.7979, 0.906, 0.2022], ["O", 0.2203, 0.0338, 0.8682], ["O", 0.0489, 0.4029, 0.9296], ["O", 0.1738, 0.8935, 0.3798], ["O", 0.1933, 0.7977, 0.7084], ["O", 0.2345, 0.2756, 0.5613], ["O", 0.8728, 0.6826, 0.9283], ["Al", 0.2257, 0.7029, 0.8216], ["O", 0.9498, 0.627, 0.3466], ["Al", 0.283, 0.4704, 0.1556], ["O", 0.916, 0.5102, 0.0964], ["O", 0.7253, 0.6423, 0.7137], ["O", 0.2942, 0.0676, 0.2499], ["Al", 0.7734, 0.4947, 0.6782], ["O", 0.6877, 0.621, 0.4076], ["O", 0.1927, 0.8595, 0.1489], ["O", 0.6187, 0.2211, 0.7694], ["O", 0.9666, 0.0834, 0.9597], ["O", 0.3013, 0.498, 0.5741], ["Al", 0.5874, 0.3467, 0.6831], ["Al", 0.5966, 0.4742, 0.0593], ["O", 0.5558, 0.2506, 0.5421], ["Ca", 0.8879, 0.1606, 0.3169], ["Ca", 0.1798, 0.2665, 0.3177], ["Al", 0.4858, 0.1538, 0.8102], ["Al", 0.2921, 0.5444, 0.4328], ["Ca", 0.3149, 0.9681, 0.013], ["Al", 0.1083, 0.9901, 0.4768], ["Al", 0.8322, 0.6333, 0.4479], ["Al", 0.8124, 0.3996, 0.1078], ["O", 0.4052, 0.8448, 0.2544], ["O", 0.5276, 0.8843, 0.636], ["O", 0.2999, 0.5656, 0.8075], ["O", 0.4167, 0.1302, 0.6731], ["Al", 0.8015, 0.7682, 0.6813], ["O", 0.3853, 0.2482, 0.3999], ["O", 0.7876, 0.2829, 0.4413], ["Al", 0.1097, 0.187, 0.594], ["Al", 0.5969, 0.6203, 0.8134], ["O", 0.1409, 0.5029, 0.4459], ["O", 0.5889, 0.5809, 0.9601], ["O", 0.5034, 0.5961, 0.6933], ["O", 0.433, 0.3612, 0.6926], ["Al", 0.6217, 0.0276, 0.9926], ["Al", 0.9534, 0.6203, 0.8132], ["O", 0.4898, 0.2237, 0.2032], ["Al", 0.7178, 0.2935, 0.8709], ["Al", 0.5334, 0.9331, 0.2371], ["O", 0.3364, 0.4586, 0.3109], ["O", 0.058, 0.1305, 0.4387], ["O", 0.8075, 0.7713, 0.5272], ["O", 0.0001, 0.9582, 0.7763], ["Ca", 0.5441, 0.7053, 0.5397], ["O", 0.8824, 0.7923, 0.1364], ["Ca", 0.5887, 0.0483, 0.5403], ["O", 0.5719, 0.4142, 0.3538], ["Al", 0.9073, 0.369, 0.4826], ["Al", 0.3857, 0.5072, 0.6974], ["O", 0.1256, 0.4651, 0.2077], ["Ca", 0.0312, 0.7942, 0.2721], ["Ca", 0.8854, 0.8859, 0.9303], ["O", 0.6703, 0.4318, 0.7882], ["O", 0.7206, 0.1453, 0.9625], ["Al", 0.4047, 0.6909, 0.267], ["O", 0.3808, 0.665, 0.4158], ["Al", 0.0385, 0.5007, 0.3295], ["Al", 0.853, 0.1405, 0.0482], ["O", 0.2833, 0.3069, 0.1513], ["Al", 0.859, 0.9119, 0.4837], ["O", 0.6602, 0.855, 0.2371], ["Al", 0.3923, 0.2515, 0.5746], ["O", 0.8834, 0.9157, 0.3358], ["O", 0.8632, 0.511, 0.5354], ["O", 0.8544, 0.273, 0.805], ["O", 0.5347, 0.6351, 0.2136], ["Al", 0.2117, 0.7205, 0.0777], ["O", 0.072, 0.6577, 0.0889], ["O", 0.5181, 0.0308, 0.3555], ["Al", 0.0512, 0.849, 0.6818], ["O", 0.9079, 0.487, 0.7568], ["O", 0.2722, 0.7716, 0.9485], ["O", 0.4358, 0.2079, 0.9441], ["O", 0.5099, 0.9904, 0.0965], ["Al", 0.1601, 0.4152, 0.5832], ["O", 0.5395, 0.0124, 0.8547], ["O", 0.2955, 0.6366, 0.176], ["Al", 0.4206, 0.1315, 0.3022], ["O", 0.7157, 0.9108, 0.0078], ["O", 0.9482, 0.7372, 0.7129], ["Al", 0.9197, 0.6619, 0.0684], ["O", 0.9784, 0.3649, 0.348], ["O", 0.7837, 0.0286, 0.5444], ["O", 0.1362, 0.4158, 0.7338], ["Al", 0.4471, 0.3522, 0.2898], ["O", 0.6658, 0.4324, 0.5818], ["Ca", 0.3147, 0.9627, 0.7031], ["Al", 0.1758, 0.4838, 0.8654], ["O", 0.7034, 0.489, 0.1772], ["O", 0.0552, 0.1903, 0.7455], ["O", 0.0185, 0.3258, 0.5766], ["O", 0.8761, 0.2669, 0.1336]]}, "run_times": ["r²SCAN and HSE06 on the channel's crystal in our DFT code (8 atoms): 8 s on 16 vCPUs (Intel Xeon).", "melt and quench of the insulator on the channel with PET-MAD, 10 runs (288 atoms): 1,172 to 2,865 s each on 16 vCPUs (AMD EPYC).", "r²SCAN relaxation of the stack in our DFT code, 10 runs (384 atoms): 182 to 597 s each on 16 vCPUs (Intel Xeon).", "melt, quench and vibrations of the glass with PET-MAD, on its energy's gradient, 6 runs (120 atoms): 3,834 to 4,713 s each on 4 vCPUs (AMD EPYC, Intel Xeon).", "r²SCAN relaxation of the glass in our DFT code, 6 runs (120 atoms): 92 to 249 s each on 16 vCPUs (AMD EPYC, Intel Xeon).", "levels of the glass in our DFT code, once with HSE06 and twice with dielectric-dependent PBE0, 6 runs (120 atoms): 157 to 395 s each on 16 vCPUs (AMD EPYC, Intel Xeon)."]}